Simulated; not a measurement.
{"formula": "Ba2Cu2ZrSe5", "space_group": "C2/m", "property": "infrared spectrum", "method": {"name": "r²SCAN+rVV10, from the harmonic vibrations at Γ and the Born charges, with the response to a field in r²SCAN", "program": "dft", "known_error": "In our tests of r²SCAN on 200 measured infrared and Raman lines of 41 crystals, half of the frequencies were within 1.6% and nine in ten within 7%, soft ones worst, but no intensity was compared with a measurement."}, "notes": ["By symmetry, the optical modes are 8Ag + 4Bg, seen in Raman spectra alone; and 5Au + 10Bu, seen in infrared spectra alone.", "Only a few kinds of bond are examined in naming a mode's motion, so it may also stretch others.", "The lines are at their harmonic, transverse frequencies. Stability away from Γ wasn't calculated. Intensities are areas, averaged over directions and for a mole of the formula as it's written. A relative one has the largest as 100, and is null where symmetry forbids the line. Brackets give the direction of the field that is absorbed. Only the main shares of the kinetic energy are given.", "The remaining notes are on the crystal's structure and ground state.", "r²SCAN+rVV10 puts Cu's and Ag's filled d levels too high, so such a compound's gap is typically 0.6 to 1.1 eV too narrow, and can close."], "caution": "Some of these results are doubtful; see the notes after them.", "values": {"infrared_active_lines": 15, "strongest_line_cm-1": null}, "structure": {"cell": {"a": 14.056, "b": 4.104, "c": 9.487, "beta": 115.69}, "sites": [["Ba", "4i", 0.1762, 0, 0.7016], ["Cu", "4i", 0.4505, 0, 0.7167], ["Zr", "2a", 0, 0, 0], ["Se", "2d", 0, 0.5, 0.5], ["Se", "4i", 0.1459, 0, 0.3031], ["Se", "4i", 0.3852, 0, 0.0521]], "relaxed_in": "r²SCAN+rVV10", "starting_structure": "a calculated one, made by putting other elements into a structure from the Materials Project or the Crystallography Open Database and relaxing it with the learned potential PET-OMat"}, "ground_state": {"method": "r²SCAN+rVV10", "program": "dft", "energy_above_hull_meV_per_atom": 0, "magnetic_order": "none"}, "notes_on_the_results": {"notes": ["In r²SCAN+rVV10 the gap is only 0.13 eV, under the 0.3 eV that we ask of an infrared spectrum. So the spectrum's numbers are only as calculated, and none but the number of lines counts as a value.", "The Born charges, as means over directions and each element's atoms, are 2.96 for Ba, 0.51 for Cu, 5.40 for Zr and −2.47 for Se. A line's dipole needn't follow from the mean Born charges, since their principal values run from 2.53 to 3.80 for Ba, from 0.16 to 1.05 for Cu, from 2.56 to 7.72 for Zr and from −3.90 to −1.51 for Se."]}, "run_times": {"this_property": ["r²SCAN+rVV10 finite-difference Γ-point phonons with their ground state (10 atoms, 189 k-points): 5.8 min on 16 vCPUs (Intel Xeon).", "r²SCAN DFPT permittivity and Born charges with their ground state (10 atoms, 189 k-points, further k-points of its own for the field's response): 2.2 min on 16 vCPUs (AMD EPYC).", "Together these used 2.1 vCPU-hours."]}}